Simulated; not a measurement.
{"formula": "CuPd2Te6", "space_group": "P-31m", "property": "Bader charges", "method": {"name": "r²SCAN+rVV10, with Bader's analysis of the density", "program": "our DFT code", "known_error": "In our tests on over 100 crystals, our DFT code's and VASP's mean charges of an element differed by 0.01 e in the median, and by about 0.3 e at most, in perchlorates, where our DFT code's match a calculation with all the electrons."}, "notes": ["A Bader charge is not an oxidation state: in a salt it's usually smaller, and in an alloy it also counts how the atoms share the space.", "Our own script averages the atoms' charges, and gives any maximum of the density on a bond between two like atoms of a non-metal or metalloid to those atoms.", "Electrons between the atoms, as in an electride, count as an atom's unless the density has a maximum there.", "The values leave out spin–orbit coupling."], "values": {"mean_charges_e": {"Cu": 0.19, "Pd": -0.17, "Te": 0.02}, "mean_basin_volumes_Å3": {"Cu": 13.7, "Pd": 18.1, "Te": 27.7}}, "structure": {"cell": {"a": 6.971, "c": 5.138}, "sites": [["Cu", "1a", 0, 0, 0], ["Pd", "2c", "1/3", "2/3", 0], ["Te", "6k", 0.3324, 0, 0.2689]], "relaxed_in": "r²SCAN+rVV10", "starting_structure": "a calculated one from the Alexandria database"}, "ground_state": {"method": "r²SCAN+rVV10", "program": "our DFT code", "energy_above_hull_meV_per_atom": 11, "magnetic_order": "none"}, "run_times": {"this_property": ["Our DFT code, r²SCAN+rVV10 single point with Bader charges (9 atoms, 490 k-points): 36 s on 4 vCPUs (AMD EPYC)."]}}